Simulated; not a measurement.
{"material": "amorphous Ge₃₇As₂₄Sb₈Te₃₁", "family": "selector and phase-change alloys", "design": {"base": "Ge", "second": "Sb", "second_percent": 8, "third": "Te", "third_percent": 31, "fourth": "As", "fourth_percent": 24}, "nominal_atomic_percent": {"As": 24.0, "Ge": 37.0, "Sb": 8.0, "Te": 31.0}, "method": "One cell of this glass, which learned potentials quenched from the melt and DFT then relaxed. One cell's values scatter about the glass's. The melts were cooled under a load, which was chosen to bring six trial glasses near their measured densities. So fast a quench leaves more disorder than a real glass has, and the composition may really crystallise or unmix. VASP then calculated the cells in r²SCAN+rVV10 at one k-point, without spin. A cell counts as relaxed if no force is over 0.15 eV/Å. A learned potential proposes how the ions follow a strain or a field, and directions in which it slides are pinned. That can leave one cell's modulus a fifth too high. The moduli are Voigt's averages, an upper bound. Neighbours are counted within 0.4 Å of the sum of their covalent radii but not across four-membered rings, and their means are over the atoms. The mean bond length averages each kind of bond's median. The formation energy is from the elements' crystals and molecules, whose runs had their own cutoff and k-meshes, with no correction. The electrons' responses are plain r²SCAN's. The spectrum is of independent electrons on a finer mesh, with the empty bands raised by HSE06's shift. Tauc's line is fitted where α is 100,000 to 400,000 per cm. The index is at 1550 nm, from that spectrum alone. The index leaves out the defects' absorption, below the Tauc gap or under 0.25 eV in r²SCAN. A nearly gapless cell's index can be a fifth from the others'.", "check_against_measurements": {"summary": "Against measurements on chalcogenide films and glasses, this method's mean error, and its root-mean-square error in a change, were: density 3% low and 4% (32 cases, and 1 with no value); Young's modulus 14% low and 20% (32 cases); index 7% high and 11% (18 cases); dielectric constant κ 4% high and 24% (8 cases, and 2 with no value); Tauc gap 22% low and 29% (27 cases). Over amorphous materials of all sorts, they were 1% high and 2% for 50 bond lengths, and 1% high and 13% for 53 coordination numbers. Between like materials the Tauc gap did no better than predicting no change. There were too few cases to judge dielectric constant κ. No formation energy or thermal conductivity was compared.", "properties": {"density": {"bar": "met", "least_change_taken_as_resolved": "10%"}, "Young's modulus": {"bar": "missed, with an error in a change of 20%, against a bar of 13% and 44% for predicting no change", "least_change_taken_as_resolved": "22%"}, "refractive index": {"bar": "missed, with an error in a change of 11%, against a bar of 3.5% and 22% for predicting no change", "least_change_taken_as_resolved": "13%"}, "mean bond length": {"bar": "missed, with an error in a change of 2.7% among films, against a bar of 2% and 22% for predicting no change", "least_change_taken_as_resolved": "4%"}, "mean coordination number": {"bar": "missed, with an error in a change of 13% (15% among films), against a bar of 10% and 69% for predicting no change", "least_change_taken_as_resolved": "17%"}}, "failed": {"Tauc gap, between like materials": "an error in a change of 29%, against a bar of 9% and 24% for predicting no change"}}, "atoms_in_the_cell": {"As": 24, "Ge": 37, "Sb": 8, "Te": 31}, "density_g_per_cm3": 5.471, "youngs_modulus_gpa": 33.146, "mean_coordination": 3.12, "mean_bond_length_angstrom": 2.625, "formation_energy_ev_per_atom": 0.098, "bulk_modulus_gpa": 24.382, "shear_modulus_gpa": 13.015, "failures": [], "structure_from_the_learned_potential": {"cubic_cell_side_angstrom": 14.14, "positions_angstrom": {"As": [[6.797, 9.394, 11.349], [4.81, 10.029, 0.564], [0.68, 9.977, 3.075], [11.826, 6.866, 7.236], [4.617, 11.314, 6.756], [5.07, 7.654, 11.636], [13.949, 5.599, 9.869], [11.637, 0.537, 12.146], [12.43, 7.66, 5.022], [2.62, 11.077, 4.062], [1.44, 2.014, 10.24], [2.317, 8.021, 2.392], [0.31, 14.082, 4.415], [13.849, 5.657, 4.207], [11.915, 4.11, 13.084], [4.953, 10.984, 9.191], [4.383, 2.914, 1.105], [10.061, 3.684, 5.442], [6.796, 10.876, 5.684], [12.013, 9.66, 0.95], [2.267, 1.727, 1.418], [14.079, 4.614, 6.415], [5.331, 11.007, 12.526], [12.413, 2.989, 5.771]], "Ge": [[13.524, 3.152, 9.487], [11.582, 9.217, 8.052], [1.726, 9.987, 12.608], [11.678, 2.736, 11.09], [12.573, 11.236, 6.802], [5.266, 7.672, 14.062], [1.024, 0.798, 6.623], [4.886, 3.309, 3.458], [2.535, 0.309, 3.39], [1.922, 6.684, 4.374], [3.385, 12.443, 2.179], [2.212, 3.055, 6.358], [3.28, 12.778, 9.532], [2.389, 13.604, 0.108], [13.895, 9.649, 5.309], [14.07, 4.949, 12.27], [10.244, 10.211, 13.485], [2.951, 3.389, 8.794], [6.422, 6.462, 3.61], [13.249, 1.968, 3.638], [5.371, 2.945, 9.536], [5.994, 0.863, 0.452], [8.473, 12.297, 6.94], [6.801, 12.888, 13.234], [7.677, 8.844, 6.723], [8.434, 7.112, 5.129], [4.159, 8.95, 6.313], [10.918, 14.073, 5.135], [7.981, 5.539, 8.724], [13.596, 10.718, 13.482], [8.945, 2.074, 7.12], [8.564, 4.887, 12.441], [7.066, 1.741, 11.398], [13.04, 1.542, 7.653], [9.645, 5.75, 6.773], [6.729, 12.734, 8.844], [8.592, 8.522, 12.765]], "Sb": [[11.827, 7.229, 13.962], [13.032, 1.814, 14.057], [10.271, 8.122, 3.451], [6.969, 10.331, 2.135], [4.436, 9.094, 3.647], [12.619, 8.709, 10.516], [13.496, 13.601, 10.448], [1.805, 12.64, 11.794]], "Te": [[11.802, 11.342, 11.447], [8.202, 13.347, 10.988], [1.153, 9.484, 10.043], [2.392, 5.832, 9.502], [5.873, 12.855, 2.897], [10.928, 5.723, 2.09], [9.269, 3.361, 10.097], [8.236, 0.368, 5.12], [7.376, 3.958, 3.35], [7.712, 7.038, 0.667], [4.36, 1.287, 5.026], [8.189, 2.208, 13.841], [4.583, 0.855, 12.285], [9.13, 9.857, 8.703], [9.657, 6.982, 10.967], [6.564, 3.627, 7.21], [0.482, 6.922, 13.865], [11.19, 1.491, 2.135], [4.102, 5.31, 5.112], [5.948, 5.16, 11.545], [10.724, 11.382, 4.862], [1.612, 8.117, 6.619], [8.897, 12.013, 0.659], [4.849, 0.478, 8.451], [3.762, 5.884, 1.034], [11.013, 14.081, 8.011], [0.638, 3.718, 2.336], [1.903, 3.237, 12.485], [13.997, 12.868, 0.831], [1.378, 12.538, 7.72], [5.724, 7.525, 7.934]]}}, "structure_relaxed_by_dft": {"cubic_cell_side_angstrom": 14.191, "positions_angstrom": {"As": [[6.734, 9.372, 11.333], [4.737, 9.952, 0.542], [0.639, 10.058, 3.036], [11.816, 6.987, 7.298], [4.587, 11.475, 6.764], [5.024, 7.629, 11.669], [13.869, 5.504, 9.835], [11.801, 0.482, 12.317], [12.443, 7.717, 5.069], [2.574, 11.276, 3.951], [1.344, 1.927, 10.31], [2.208, 8.147, 2.49], [0.374, 14.156, 4.393], [13.843, 5.745, 4.26], [11.892, 4.107, 13.139], [4.985, 10.987, 9.137], [4.554, 3.195, 1.285], [10.166, 3.824, 5.322], [6.811, 10.982, 5.717], [12.035, 9.711, 0.966], [2.353, 2.013, 1.354], [14.189, 4.72, 6.465], [5.333, 10.985, 12.619], [12.49, 3.09, 5.84]], "Ge": [[13.484, 3.065, 9.566], [11.581, 9.356, 8.055], [1.678, 9.783, 12.673], [11.639, 2.683, 11.181], [12.647, 11.364, 6.811], [5.302, 7.61, 14.085], [1.038, 0.821, 6.629], [5.088, 3.34, 3.663], [2.566, 0.464, 3.283], [1.942, 6.652, 4.415], [3.354, 12.63, 2.017], [2.178, 3.087, 6.279], [3.354, 12.821, 9.581], [2.481, 13.828, 14.115], [13.978, 9.711, 5.353], [14.044, 4.933, 12.275], [10.242, 10.247, 13.561], [2.886, 3.306, 8.697], [6.439, 6.582, 3.718], [13.325, 1.995, 3.727], [5.303, 2.991, 9.556], [6.01, 0.987, 0.478], [8.54, 12.377, 6.991], [6.818, 12.848, 13.434], [7.667, 8.964, 6.792], [8.456, 7.205, 5.218], [4.131, 9.064, 6.373], [10.91, 14.137, 5.062], [7.974, 5.56, 8.705], [13.67, 10.742, 13.532], [8.976, 2.148, 6.982], [8.584, 4.829, 12.454], [7.219, 1.499, 11.399], [13.054, 1.522, 7.63], [9.685, 5.784, 6.805], [6.878, 12.64, 8.972], [8.64, 8.522, 12.659]], "Sb": [[11.816, 7.284, 14.07], [13.106, 1.883, 14.19], [10.296, 8.179, 3.493], [6.808, 10.206, 2.245], [4.312, 9.235, 3.7], [12.603, 8.657, 10.491], [13.765, 13.716, 10.636], [1.93, 12.453, 11.893]], "Te": [[11.822, 11.277, 11.484], [8.333, 13.127, 11.185], [1.092, 9.442, 10.06], [2.294, 5.69, 9.595], [5.877, 12.844, 2.846], [10.918, 5.754, 2.133], [9.241, 3.284, 10.107], [8.234, 0.407, 5.029], [7.553, 4.123, 3.341], [7.814, 7.055, 0.531], [4.422, 1.167, 5.019], [8.314, 2.083, 13.823], [4.601, 0.945, 12.397], [9.115, 9.987, 8.785], [9.748, 6.913, 10.895], [6.561, 3.636, 7.175], [0.435, 6.919, 13.901], [11.286, 1.447, 2.185], [4.235, 5.291, 5.298], [5.934, 5.16, 11.498], [10.861, 11.434, 4.787], [1.597, 8.134, 6.634], [8.89, 11.949, 0.789], [5.044, 0.396, 8.538], [3.668, 5.855, 1.016], [10.993, 14.131, 7.944], [0.634, 3.779, 2.396], [1.866, 3.231, 12.523], [14.134, 12.9, 0.784], [1.419, 12.644, 7.775], [5.76, 7.525, 7.914]]}}, "run_times": ["melt and quench on a learned NEP in LAMMPS, and an anneal on PET-MAD-S 1.6, 6 runs (100 atoms): 1,301 to 1,464 s each on 4 vCPUs (AMD EPYC).", "r²SCAN+rVV10 relaxation in VASP, 6 runs (100 atoms): 488 to 1,061 s each on 16 vCPUs (AMD EPYC, Intel Xeon).", "r²SCAN response to a field in VASP, 2 runs (100 atoms): 2,484 to 2,853 s each on 16 vCPUs (AMD EPYC, Intel Xeon).", "r²SCAN+rVV10 force constants in VASP, 2 runs (100 atoms): 497 to 1,108 s each on 16 vCPUs (AMD EPYC).", "r²SCAN+rVV10 elastic constants in VASP, 6 runs (100 atoms): 685 to 943 s each on 16 vCPUs (AMD EPYC, Intel Xeon).", "HSE06 levels in VASP, 4 runs (100 atoms): 167 to 310 s each on 16 vCPUs (AMD EPYC).", "r²SCAN optical spectrum in VASP, 4 runs (100 atoms): 441 to 813 s each on 16 vCPUs (AMD EPYC, Intel Xeon).", "r²SCAN response to a field in VASP, with no result, 2 runs: 86 to 7,059 s each on 16 vCPUs (AMD EPYC)."]}